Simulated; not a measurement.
{"material": "amorphous Ga₀.₆Ti₀.₄O₁.₇ on GaN", "family": "amorphous insulators on GaN and silicon carbide", "design": {"channel": "GaN", "host": "Ga", "guest": "Ti", "share": 0.4, "nitrogen": 0}, "what": "band alignment of amorphous Ga₀.₆Ti₀.₄O₁.₇ on GaN(0001)", "method": "The line-up is the mean of 10 stacks in r²SCAN, and the insulator's edges are the median of 6 vibrating cells in dielectric-dependent PBE0. All were quenched with the learned potential PET-MAD. The channel's edges are HSE06's, with spin–orbit coupling. The code is our DFT code, but for the channel's lattice and spin–orbit shift and the permittivity, which are VASP's. The interfaces are abrupt, with no interlayer. A stack has a gap if r²SCAN gives it over 0.3 eV at its one k-point. The others are averaged in, and the barriers are unsound if they are the majority. The optical permittivity is from r²SCAN in VASP.", "check_against_measurements": {"summary": "Barriers for holes were compared with 18 photoemission values from three groups, mostly of simple oxides on GaN. A change of insulator within one group's values was 0.63 eV off, against 1.03 eV for predicting no change, but among the metal oxides alone it was hardly better than predicting no change. Barriers for electrons failed the same check (1.6 eV off, no better than no change), and oxynitrides, the interface's own dipole and the other properties are unchecked.", "properties": {"barrier for holes": {"bar": "missed, with an error in a change of 0.63 eV, where 0.5 was allowed and predicting no change gives 1.03", "least_change_taken_as_resolved": "0.65 eV"}}, "failed": {"barrier for electrons": "an error in a change of 1.63 eV, against a bar of 0.50 and 1.60 for predicting no change"}}, "known_limit": "Against 12 measured cases on GaN and SiC, ten of this method's conduction edges were within about 0.8 eV, as often high as low. MgO's was about 3 eV too low, and that of an oxide of Al and Ti 1.5 eV too high. So a change in the barrier for electrons between insulators was no better than predicting none.", "caveats": ["By our own rule, a cell is partly crystallised if its cations' strongest Bragg peak is over half a perfect crystal's. Glassy ones have 0.15 to 0.4 of it, and some lie between.", "The hybrid's gaps of these glasses can miss those of real films by about 2 eV either way. Silica's is 9.9 eV against a measured 8.9 (Afanas'ev and Stesmans, 2000), and MgO's barriers on GaN are 2.3 eV for holes and 0.1 for electrons, against a measured 1.2 and 2.8 (Supardan and colleagues, 2019)."], "against_photoemission": "This very pair wasn't compared. In the check's Ga₂O₃ on GaN, the insulator's conduction edge over the channel's valence edge is 0.38 eV below one group's measured value, and the barrier for holes is within 0.1 eV of one group's measured value. This design may miss by another amount.", "percent_of_stacks_with_a_gap": 100.0, "channel_gap_ev": 3.154, "values": {"electron_barrier_ev": 1.248, "hole_barrier_ev": 1.164, "insulator_gap_ev": 5.565, "density_g_cm3": 4.125, "optical_permittivity": 3.747}, "standard_errors_of_sampling": {"electron_barrier_ev": 0.083, "hole_barrier_ev": 0.09, "insulator_gap_ev": 0.049, "density_g_cm3": 0.05, "optical_permittivity": 0.031}, "partly_crystallised_but_counted_with_the_rest": {"stacks": "0 of 10", "cells_of_the_glass": "0 of 6"}, "definitions": "The barrier for holes is the channel's valence edge less the insulator's, and that for electrons is the insulator's conduction edge less the channel's. By our own rule, the glass's valence edge passes over one filled level for every 20 anions, which in oxides usually puts it 0.2 to 0.7 eV under the highest, and with nitrogen can put it further. Its conduction edge passes over up to as many empty levels that are spread over fewer than ten atoms.", "run_times": ["r²SCAN and HSE06 on the channel's crystal in our DFT code (4 atoms): 11 s on 16 vCPUs (Intel Xeon).", "melt, quench and vibrations of the glass with PET-MAD, 6 runs (116 atoms): 2,229 to 3,043 s each on 4 vCPUs (AMD EPYC).", "r²SCAN relaxation of the glass in our DFT code, 6 runs (116 atoms): 221 to 448 s each on 16 vCPUs (AMD EPYC).", "levels of the glass in our DFT code, once with HSE06 and twice with dielectric-dependent PBE0, 6 runs (116 atoms): 527 to 951 s each on 16 vCPUs (AMD EPYC, Intel Xeon).", "melt and quench of the insulator on the channel with PET-MAD, 10 runs (293 atoms): 1,078 to 2,551 s each on 16 vCPUs (AMD EPYC, Intel Xeon).", "r²SCAN relaxation of the stack in our DFT code, 10 runs (383 atoms): 368 to 882 s each on 16 vCPUs (AMD EPYC, Intel Xeon)."]}